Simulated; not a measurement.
{"formula": "C6H5NO2S3", "space_group": "P2_1/c", "property": "Bader charges", "method": {"name": "r²SCAN+rVV10, with Bader's analysis of the density", "program": "our DFT code", "known_error": "In our tests on over 100 crystals, our DFT code's and VASP's mean charges of an element differed by 0.01 e in the median, and by about 0.3 e at most, in perchlorates, where our DFT code's match a calculation with all the electrons."}, "notes": ["Sites are numbered by element in the order of the structure's list, and are given only where an element's atoms differ by 0.05 e or more.", "A Bader charge is not an oxidation state: in a salt it's usually smaller, and in an alloy it also counts how the atoms share the space.", "Our own script averages the atoms' charges, and gives any maximum of the density on a bond between two like atoms of a non-metal or metalloid to those atoms.", "The remaining notes are on the crystal's structure and ground state.", "In a crystal of molecules, the gap in r²SCAN+rVV10 was typically 35 to 45% narrower than by G₀W₀ in our tests."], "structure": {"cell": {"a": 8.424, "b": 8.945, "c": 11.424, "beta": 110.19}, "sites": [["C", "4e", 0.0097, 0.1683, 0.3794], ["C", "4e", 0.1616, 0.2211, 0.0849], ["C", "4e", 0.1919, 0.5591, 0.9057], ["C", "4e", 0.2366, 0.033, 0.5066], ["C", "4e", 0.2763, 0.0979, 0.0691], ["C", "4e", 0.4307, 0.6975, 0.0769], ["H", "4e", 0.0356, 0.1776, 0.0712], ["H", "4e", 0.2118, 0.2287, 0.6775], ["H", "4e", 0.2313, 0.0558, 0.9736], ["H", "4e", 0.2767, 0.0053, 0.1314], ["H", "4e", 0.4058, 0.1376, 0.0908], ["O", "4e", 0.0932, 0.73, 0.654], ["O", "4e", 0.4617, 0.2151, 0.8653], ["N", "4e", 0.1372, 0.1588, 0.4931], ["S", "4e", 0.018, 0.0102, 0.2866], ["S", "4e", 0.2976, 0.727, 0.9191], ["S", "4e", 0.3968, 0.5221, 0.1405]], "relaxed_in": "r²SCAN+rVV10", "starting_structure": "a measured one from the Crystallography Open Database"}, "values": {"mean_charges_e": {"C": 0.42, "H": 0.05, "O": -1.2, "N": -1.28, "S": 0.31}, "charges_of_unlike_sites_e": {"C1": 1.39, "C2": 0.33, "C3": -0.33, "C4": 0.29, "C5": -0.01, "C6": 0.88, "H1": 0.07, "H2": 0.07, "H3": 0.03, "H4": 0.05, "H5": 0.02}, "mean_basin_volumes_Å3": {"C": 8.3, "H": 6.4, "O": 18.1, "N": 10.7, "S": 24.0}}, "ground_state": {"method": "r²SCAN+rVV10", "program": "our DFT code", "energy_above_hull_meV_per_atom": 235, "magnetic_order": "none"}, "run_times": {"this_property": ["Our DFT code, r²SCAN+rVV10 single point with Bader charges (68 atoms, 60 k-points): 43 s on 16 vCPUs (Intel Xeon)."]}}